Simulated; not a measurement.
{"formula": "CsSbS2", "space_group": "P2_1/c", "property": "relaxed structure and ground state", "method": {"name": "BLYP", "program": "dft", "in_general": "The crystal is relaxed with density functional theory in a plane-wave PAW code, using BLYP, a GGA functional, with spin. DFT starts from a learned potential's guess (PET-MAD or PET-OMat) where that lies near the starting structure, and from the starting structure too where the guess goes far. A few collinear magnetic orders are tried wherever a moment survives, and the relaxation keeps the starting symmetry unless such an order lowers it. All this is at 0 K, for perfectly ordered crystals, without zero-point energy, spin–orbit coupling, a Hubbard U or long-range dispersion forces."}, "structure": {"cell": {"a": 14.986, "b": 10.161, "c": 7.361, "beta": 90.67}, "sites": [["Cs", "4e", 0.0906, 0.078, 0.2522], ["Sb", "4e", 0.2186, 0.6367, 0.2552], ["S", "4e", 0.127, 0.75, 0.503], ["S", "4e", 0.1426, 0.068, 0.7534]], "relaxed_in": "BLYP", "starting_structure": "a measured one from the Crystallography Open Database", "before_relaxation": {"space_group": "P2_1/c", "cell": {"a": 7.715, "b": 9.784, "c": 7.059, "beta": 101.44}, "sites": [["Cs", "4e", 0.1556, 0.0738, 0.2877], ["Sb", "4e", 0.3987, 0.6651, 0.3505], ["S", "4e", 0.1885, 0.7451, 0.5447], ["S", "4e", 0.3118, 0.0662, 0.8022]]}}, "values": {"volume_Å3_per_atom": 70.05, "density_g_per_cm3": 1.89, "formation_energy_eV_per_atom": -0.79, "band_gap_eV": 1.88, "least_direct_gap_eV": 1.88, "magnetic_order": "none"}, "measured": ["The calculation began from the structure of COD 1530125 (Doklady Akademii Nauk SSSR 251, 603, 1980)."], "notes_on_the_results": {"notes": ["Relaxed CsSbS₂: space group P2_1/c, 16 atoms in the primitive cell, 70.05 Å³ per atom, 1.89 g/cm³", "Neighbours: Cs has 8 S at 3.68 to 4.13 Å. Sb has 3 S (1 at 2.37 and 2 at 2.57 Å) [SbS₃ trigonal pyramid]. S1 has 2 Sb at 2.57 Å (115° apart) and 4 Cs (2 at 3.85 and 2 at 4.13 Å). S2 has 1 Sb at 2.37 Å and 4 Cs (1 at 3.68, 2 at 3.76 and 1 at 3.80 Å).", "The strongest bonds, judged by their lengths, form layers.", "DFT ends in this structure from a learned potential's guess, which lay near the starting structure.", "Formation energy: −0.790 eV per atom, from bcc Cs (space group Im-3m), rhombohedral Sb (space group R-3m) and orthorhombic S₈ (space group Fddd).", "Magnetism: no moments survive from a start with parallel spins.", "Band gap (BLYP): 1.88 eV, direct, at the zone-boundary point k = (0.5, 0, 0). Here k is in the reciprocal axes of the conventional cell."]}, "run_times": {"this_calculation": ["BLYP single point (16 atoms, 20 k-points, spin-polarised): 26 s on 4 vCPUs (Intel Xeon).", "BLYP relaxation (16 atoms, 20 k-points, 26 steps): 2.3 min on 4 vCPUs (Intel Xeon).", "BLYP relaxation, 3 runs (16 atoms): from 5 s (12 k-points, cell with vacuum, 2 steps) to 37 s (12 k-points, 16 steps) on 16 vCPUs, summing to 51 s.", "BLYP single point with band energies (16 atoms, 12 k-points, bands at 34 k-points, cell with vacuum): 14 s on 16 vCPUs (Intel Xeon).", "BLYP single point with band energies (16 atoms, 12 k-points, bands at 5 k-points, cell with vacuum): 28 s on 4 vCPUs (Intel Xeon).", "Together these used 30 vCPU-minutes."]}}